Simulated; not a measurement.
{"formula": "Bi3ScS6", "space_group": "R-3", "property": "pair of antisites", "of": {"defect": "Bi and Sc on each other's sites", "charge": 0}, "method": {"name": "r²SCAN+rVV10 supercell, relaxed in a fixed cell", "program": "dft", "known_error": "It wasn't checked against measurement; in our tests larger cells changed it by up to 0.52 eV, and may change it by more where the two atoms aren't neighbours or leave their sites."}, "notes": ["Two nearby atoms of unlike elements, from among Bi and Sc, were exchanged in a supercell of 60 atoms that repeats every 11.7 Å, and all atoms were relaxed in the fixed cell.", "Only the neutral defect was calculated, though in a crystal with a gap a charged one may cost less.", "An element's sites are numbered in the order in which the structure lists them.", "The values leave out spin–orbit coupling.", "The remaining notes are on the crystal's structure and ground state.", "Without spin–orbit coupling, the gap in r²SCAN+rVV10 of a compound of Pb, Bi or Po can be far wider than the real one, as it is in PbTe and Bi₂Te₃.", "With spin–orbit coupling a gap in r²SCAN+rVV10 is usually too narrow, so it needn't be nearer the real one than the gap without."], "values": {"energy_to_exchange_two_nearby_atoms_eV": 0.44}, "structure": {"cell": {"a": 11.742, "c": 13.084}, "sites": [["Bi", "18f", 0.0562, 0.2656, 0.1986], ["Sc", "3a", 0, 0, 0], ["Sc", "3b", 0, 0, 0.5], ["S", "18f", 0.0297, 0.1985, 0.3957], ["S", "18f", 0.0323, 0.1896, 0.8828]], "relaxed_in": "r²SCAN+rVV10", "starting_structure": "a calculated one from the Alexandria database"}, "ground_state": {"method": "r²SCAN+rVV10", "program": "dft", "energy_above_hull_meV_per_atom": 62, "magnetic_order": "none"}, "notes_on_the_results": {"notes": ["The cheapest pair is Bi–Sc2 (4.20 Å), whose exchange takes 0.44 eV.", "The mean distance to the atoms that were nearest to each site goes from 2.80 to 2.64 Å with Sc on Bi's site (5 S, which end at 2.54 to 2.76 Å) and from 2.57 to 2.75 Å with Bi on Sc2's site (6 S).", "The crystal's gap in r²SCAN+rVV10 is 1.93 eV, and the swap leaves no level deep in it, and no free electrons or holes.", "A learned potential (PET-OMat) gave DFT its first guesses, and found no other low minimum by pushing the atoms around this pair, leaving aside any in which it goes back. Also relaxed: Bi–Sc1 (3.85 Å), 0.17 eV higher."]}, "run_times": {"this_property": ["The learned potential PET-OMat, relaxations of a supercell with an antisite pair (60 atoms, 2 defect positions): 32 s on 16 vCPUs (AMD EPYC).", "r²SCAN+rVV10 relaxation in a fixed cell, 3 runs (60 atoms, 9 k-points, 5 steps): 35 to 44 s each on 16 vCPUs (AMD EPYC), summing to 2.0 min.", "r²SCAN+rVV10 single point, 6 runs: from 13 s (20 atoms, 36 k-points) to 57 s (60 atoms, 9 k-points, spin-polarised) on 16 vCPUs (AMD EPYC), summing to 3.7 min.", "r²SCAN+rVV10 single point (20 atoms, 27 k-points): 10 s on 4 vCPUs (AMD EPYC).", "Together these used 1.7 vCPU-hours.", "Its runs, timed or not, include those on the perfect crystal."]}}